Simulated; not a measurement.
{"formula": "Na2HfReO6", "space_group": "I4/m", "property": "orbital make-up of the electronic states", "method": {"name": "r²SCAN, with Löwdin's projections of the states", "program": "our DFT code", "known_error": "In our tests on 61 crystals, our DFT code and VASP agreed within 0.05 eV on a centre and 1 point on a share nine times in ten, but another choice of orbitals often changes a share by 10 to 60% of itself, and typically moves a centre by 0.1 eV, or by 0.3 for an early metal's d and 0.7 for a metal's p."}, "notes": ["Our DFT code projects the states on free atoms' orbitals, made orthogonal by Löwdin's method, and our own script averages over energy, so counts and shares are approximate.", "A shell's centre is the mean energy of the middle 80% of its filled states, over all its element's atoms, and its marks are the means around their 10% and 90% points. Its count includes its share of the bonds, so a formally empty shell has one too.", "What a shell has below the lowest energy that is counted, as in the 2s bands of N, O and F, is left out, so its count can be short.", "Energies are from the Fermi level, and states are counted down to −12 eV. A shell may have gaps between its marks, so its centre is a mean and needn't be a level. Weight in a distant band can pull a mark far out, and the centre too.", "Densities of states are of both spins, and are converged to about 5%, except beside narrow peaks and in dips. Those at the Fermi level are averaged over about 0.1 eV, so beside a steep edge they take in its tail.", "The rest of the states lies in shells that aren't named, such as most elements' outer s, or in no orbital, as between the atoms. Most metals' empty p shells aren't projected on, so their neighbours' counts and shares take in part of that weight.", "These states are calculated without spin–orbit coupling, which would split Hf 5d and Re 5d.", "The remaining notes are on the crystal's structure and ground state.", "Without a U, r²SCAN can turn an insulating oxide or halide with moments into a metal.", "r²SCAN can give a metal moments that are too large, or that the real one lacks, and can choose the wrong order."], "structure": {"cell": {"a": 5.492, "c": 7.916}, "sites": [["Na", "4d", 0, 0.5, 0.25], ["Hf", "2a", 0, 0, 0], ["Re", "2b", 0, 0, 0.5], ["O", "4e", 0, 0, 0.2599], ["O", "8h", 0.2113, 0.3104, 0]], "relaxed_in": "r²SCAN", "starting_structure": "a calculated one from the Open Quantum Materials Database"}, "values": {"filled_shells": {"Hf 5d": {"electrons_per_atom": 1.9, "centre_eV": -5.48, "lower_mark_eV": -7.9, "upper_mark_eV": -2.0}, "Re 5d": {"electrons_per_atom": 4.0, "centre_eV": -6.49, "lower_mark_eV": -8.1, "upper_mark_eV": -1.0}, "O 2p": {"electrons_per_atom": 4.9, "centre_eV": -4.81, "lower_mark_eV": -7.5, "upper_mark_eV": -3.0}}, "states_at_the_fermi_level_per_eV_per_atom": 0.24, "mean_states_per_eV_per_atom_in_ranges_from_the_fermi_level": {"−1.5 to 0 eV": 0.067, "−0.3 to 0 eV": 0.21, "0 to 0.3 eV": 0.32, "0 to 1.5 eV": 0.33}, "shares_at_the_fermi_level_percent": {"Re 5d": 57, "O 2p": 27, "Hf 5d": 13, "the rest": 3}, "states_at_the_fermi_level_per_eV_per_atom_of_its_element": {"Hf 5d": 0.31, "Re 5d": 1.37, "O 2p": 0.11}}, "ground_state": {"method": "r²SCAN", "program": "our DFT code", "energy_above_hull_meV_per_atom": 37, "magnetic_order": "ferromagnetic"}, "notes_on_the_results": {"notes": ["Within 1.5 eV of the Fermi level the density of states, per eV and atom and averaged over about 0.1 eV, is highest (0.60) at +0.80 eV. It stays above half of that from +0.12 to +1.03 eV. Unaveraged, it is under 0.002, as in a gap or a very light band, from about −2.43 to −0.78 eV.", "The remaining notes are on the crystal's structure and ground state.", "Spin–orbit coupling takes the ground state's largest spin moment from 0.18 to 0.07 μB."]}, "run_times": {"this_property": ["Our DFT code, r²SCAN single point with density of states (10 atoms, 9×9×9 k-mesh, 17×17×17 k-mesh for the density of states, spin-polarised): 29 s on 16 vCPUs (AMD EPYC)."]}}